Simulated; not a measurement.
{"formula": "Sr4Mn3O8Cl2", "space_group": "I4/mmm", "property": "band gap and magnetic moments under pressure", "method": {"name": "r²SCAN+U (U = 1.7 eV on Mn), from cells of slightly less and more volume with the shape and atoms relaxed, at 0 K", "program": "dft", "known_error": "In our tests of r²SCAN on nine mostly stiff crystals without moments, the gap's dE/d ln V was on average 1.0 eV from the measured one and its dE/dP 7 meV per GPa, though a soft crystal's error per GPa can be many times that, and those tests say nothing of a magnet's slopes."}, "notes": ["The remaining notes are on the crystal's structure and ground state.", "In our tests on oxides, the gap in r²SCAN with a U missed measured ones by 0.5 eV on average, and was about as often too wide as too narrow.", "r²SCAN+U can choose the wrong magnetic order, or give one to a crystal that really has none."], "caution": "Some of these results are doubtful; see the notes after them.", "values": {"gap_slope_with_pressure_meV_per_GPa": null, "gap_slope_with_log_volume_eV": -0.4, "least_direct_gap_slope_with_log_volume_eV": null, "log_moment_slope_with_log_volume": 0.11, "hydrostatic_bulk_modulus_GPa": null}, "structure": {"cell": {"a": 3.834, "c": 32.797}, "sites": [["Sr", "4e", 0, 0, 0.323], ["Sr", "4e", 0, 0, 0.4427], ["Mn", "2a", 0, 0, 0], ["Mn", "4e", 0, 0, 0.1189], ["O", "4c", 0, 0.5, 0], ["O", "4e", 0, 0, 0.0585], ["O", "8g", 0, 0.5, 0.127], ["Cl", "4e", 0, 0, 0.2146]], "relaxed_in": "r²SCAN+U (U = 1.7 eV on Mn)", "starting_structure": "a calculated one from the Materials Project"}, "ground_state": {"method": "r²SCAN+U", "program": "dft", "energy_above_hull_meV_per_atom": 0, "band_gap_eV": 0.62, "magnetic_order": "antiferromagnetic"}, "notes_on_the_results": {"notes": ["With 2% less and more volume (steps of 0.02 in ln V), and the shape and atoms relaxed, in the same magnetic order, the pressure changes by +1.46 and −0.87 GPa, which is a bulk modulus of 58.3 GPa. Each 1% of volume changes a by 0.09% and c by 0.81%. Since layers, chains and molecules are too easily squeezed without dispersion forces, that modulus can't be trusted, and nor can a slope per GPa, so neither counts as a result.", "The r²SCAN+U gap changes by +6 meV when squeezed and by −10 meV when stretched, so dE/d ln V is −0.40 eV and dE/dP is 6.8 meV per GPa.", "The least direct gap changes by +2 meV when squeezed and by −11 meV when stretched. Those make no single slope. The squeezed side alone gives a dE/d ln V of −0.11 eV and the stretched side −0.54, and neither counts as a result.", "The integral of the spin density's size, which is 0.66 μB per atom, changes by −0.24% when squeezed and by +0.19% when stretched, so d ln m/d ln V is 0.11.", "A slope of under 1 eV in the volume is within the method's error, so even its sign is unsure."]}, "run_times": {"this_property": ["r²SCAN+U relaxation in a fixed cell, 8 runs (34 atoms, 96 k-points, spin-polarised): from 39 s (1 step) to 7.0 min (5 steps) on 16 vCPUs (AMD EPYC), summing to 21 min.", "r²SCAN+U single point with band energies, 3 runs (34 atoms, 96 k-points, bands at 37 k-points, spin-polarised): 41 to 52 s each on 16 vCPUs (AMD EPYC), summing to 2.4 min.", "Together these used 6.2 vCPU-hours."]}}